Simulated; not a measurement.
{"formula": "Ni2RuInC", "space_group": "P4/mmm", "property": "optical response and colour of a metal", "method": {"name": "r²SCAN", "program": "dft", "known_error": "In our tests on 21 metals, its reflectance near 633 nm missed the measured one by 4 percentage points in the median, but by 19 to 28 in copper, TiN and AuAl₂, and in an earlier test by 38 in VN."}, "notes": ["The spectrum is that of independent particles, without local fields or spin–orbit coupling. The free electrons' damping isn't calculated, but taken as 0.1 eV. The transitions between bands are smeared by 0.1 eV, and their lifetimes, which would smooth peaks and dips, are left out.", "A reflectance is a flat surface's at normal incidence, and the colour is that of its mirror reflection in daylight. They and ε are means over polarisations. The film is free-standing and has that mean ε, and the sunlight is AM1.5G. The sphere is far smaller than the wavelength, and a value for a range is a mean over photon energy.", "The lowest plasmon is taken as the first energy at which ε₁ rises through zero with an ε₂ under 2, or under 5 if that zero is sharp. The strongest peak of energy loss can lie far higher. Over 8 eV ε₁ often grazes zero, so the plasmon can be many eV wide, and another zero could have counted. Its energy hasn't been tested against measurement."], "structure": {"cell": {"a": 3.898, "c": 3.983}, "sites": [["Ni", "2e", 0, 0.5, 0.5], ["Ru", "1a", 0, 0, 0], ["In", "1c", 0.5, 0.5, 0], ["C", "1b", 0, 0, 0.5]], "relaxed_in": "r²SCAN", "starting_structure": "a calculated one from the Alexandria database"}, "values": {"unscreened_plasma_energy_of_free_electrons_eV": 3.5, "least_unscreened_plasma_energy_over_polarisations_eV": 3.13, "polarisation_of_plasmon_and_onset": "along c", "lowest_plasmon_eV": 15.3, "interband_onset_eV": null, "reflectance_percent": {"450 nm": 40, "550 nm": 45, "633 nm": 50, "650 nm": 50}, "permittivity_at_633_nm": {"ε1": 1.2, "ε2": 18}, "interband_ε2": {"0.5 eV": 15, "0.75 eV": 21, "1 eV": 21, "1.25 eV": 31, "1.5 eV": 24, "2 eV": 17, "3 eV": 7.0, "5 eV": 11}, "colour_CIELAB": {"L*": 73, "a*": 0, "b*": 7, "C*": 7}, "sunlight_absorbed_by_an_opaque_piece_percent": 50, "daylight_through_a_10_nm_film_percent": 31, "width_of_hyperbolic_range_eV": 0.0, "absorption_of_a_small_sphere_in_water_um2_per_um3": {"400 to 700 nm": 18, "700 to 1350 nm": 5.3}, "mean_interband_ε2_from_800_to_2500_nm": 23}, "ground_state": {"method": "r²SCAN", "program": "dft", "energy_above_hull_meV_per_atom": 63, "magnetic_order": "none"}, "notes_on_the_results": {"notes": ["The free electrons' plasma energy is 3.50 eV (3.1 across c and 4.1 along c). The plasmon is given for light polarised along c, where the crystal conducts best. That polarisation's ε₁ first rises through zero at 1.03 eV, but with an ε₂ of 24 that is too damped to count as a plasmon. The lowest zero that is sharp, or has little loss, is the plasmon at 15.30 eV.", "Up to 8 eV, the mean ε₂ of the transitions between bands has local peaks of 31 at 1.3 eV and 18 at 5.4 eV. For light polarised along c, the ε₂ of the transitions between bands is already over 1 at 0.3 eV, the lowest energy that is looked at, so no onset is given. A clear window, in which it stays under 1 just above the plasmon, is looked for only where the plasmon lies under 5 eV.", "At 633 nm, depending on the polarisation, it reflects 47% across c and 56% along c, a contrast of 9 points.", "Between 0.5 and 5 eV, a small sphere of it in water absorbs with its most prominent peak at 2.91 eV, where its cross-section for each volume is 28 μm² per μm³ and ε is 0.29 + 6.0i for the polarisation that absorbs most. The sphere's plasmon needs ε₁ near −3.5 and a small ε₂.", "From 1.99 eV to 2.88 eV, ε₁ is negative for one polarisation and positive for another, and that is the widest of several such stretches. But to count as hyperbolic it has to be larger in size than ε₂ in both, and no such range is 0.05 eV wide. Within that stretch it comes nearest at 2.48 eV, where ε is 4.2 + 11i across c and −5.5 + 13i along c."]}, "run_times": {"this_property": ["r²SCAN single point with independent-particle optics (5 atoms, 972 k-points, 486-point k-mesh for the optics, 72 bands, k·p interpolation between the k-points): 29 s on 4 vCPUs (AMD EPYC)."]}}